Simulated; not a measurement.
{"what": "The least recoil energy that knocks AlF off a surface, as in sputtering and in the ion step of plasma atomic layer etching", "surface": "bare Al(110), then modified (added F: 6 in the cell, or 6.7 per nm²)", "kick": "It's given to the group AlF, led by its Al, along the outward normal. All its atoms get the same velocity, whereas a real collision usually hits one. Of a recoil of the Al alone, only 59% would be the motion of the group as a whole, so its threshold could be quite different.", "series": "Other records change the material, its ending, the modifier, its coverage, the kicked atoms or the angle.", "method": "Born–Oppenheimer molecular dynamics in plane-wave PAW DFT, with r²SCAN in VASP, a cutoff of 400 eV and no dipole correction. It has a shifted 2×2 mesh, Gaussian smearing of 0.2 eV, whose free energy it follows, and the PAW files Al and F.", "search": "The kicked atoms are given one common velocity, and the rest start still, at 0 K. Velocity Verlet moves them on VASP's forces, with no thermostat and a time step that keeps each move under about 0.1 Å. As bonds stretch, the electrons are solved again from spin-polarised starts, and a lower state is taken. A trial near the threshold then goes back to about where that state became the lower. The energy that it still gains is added to the outward motion of the kicked atoms and their ligands. A trial ends once the leading atom has turned back, or has come clear, with whatever it carries, by 2.5 Å more than the covalent radii's sum and at least 4 Å, or by 0.8 Å less once it's over the whole slab and pulled by under 0.2 eV/Å. One that does neither in 1.6 ps or 700 steps, or that nears the slab's next image, counts as not leaving. One that is clear counts as leaving if it has energy to spare. That is its kinetic energy along the normal, less the binding that remains and the numerical drift of the total energy, of which a hot molecule, or one with atoms that weren't kicked, is charged only its rise's share. The binding comes from the slab and the fragment calculated apart, each neutral and as it stands. Kicks are tried until one that takes it off and one that doesn't lie within 6%. That assumes that a stronger kick never does less, which can fail where the atom runs into others or can take them with it. Where that seemed likely, a weaker kick was tried too.", "limits": "This is one site and one direction, and counts only the first flight. What leaves is taken to be neutral, and the electrons stay in their lowest state that was found. Their total spin is free to change, which a real flight may be too quick for, and would then cost more. There are no vibrations, which would spread the threshold, and no spin–orbit coupling, which would lower it for a heavy open-shell atom. It isn't the ion energy at which sputtering begins, since an ion passes on only part of its energy, and that has to be turned outwards.", "check_against_measurements": "Three thresholds in r²SCAN were checked against electron-beam damage. A threshold's largest part is the energy to free an atom, which was checked by 24 elements' cohesive energies, without zero-point or spin–orbit terms. In r²SCAN those are a mean of 0.36 eV (6%) off, and the differences between elements 0.51 eV (25%), of which 94% have the right sign. The three thresholds meet the marks that were set beforehand, but those differences miss theirs, of 20%, so a comparison between elemental solids is rough. Al's own cohesive energy is 3.61 eV, 6.5% over the measured one (Kittel, 2005). Its bonds to other elements weren't checked.", "slab": "Al₆₄F₆, over 90 Å². The slab was cut from the bulk crystal, with 8 atomic layers. The lowest 3 are held at the bulk's places. The modified layer is the lowest, in r²SCAN+rVV10 in our DFT code, of those that learned potentials proposed after 6,696 trial structures. A plasma leaves a layer that is less ordered, and often thicker. Its lattice is r²SCAN+rVV10's, from our DFT code. Its free atoms were relaxed in r²SCAN in VASP, to a largest force of 0.04 eV/Å.", "threshold_in_r²SCAN": {"eV": 7.88, "between_eV": [7.82, 8.25], "found": "where the spare energy vanishes, by interpolation", "the_Al_leaves_just_above_it_as": "AlF", "ratio_to_the_frozen_removal_energy": 1.17}, "the_kicked_atoms": {"about": "In r²SCAN, before the kick. Bonds are judged by distance, up to 1.25 times the covalent radii's sum, but none is counted between a compound's cations, and only one for an H on a non-metal. Bader's charges scatter by about 0.1 e between like atoms.", "kicked_mass_Da": 46.0, "depth_of_the_Al_under_the_highest_atom_Å": 1.64, "bonds_to_the_rest_Å": {"Al–F": [1.82, 1.82, 1.82, 1.82]}, "bonds_within_the_group_Å": {"Al–F": [1.64]}, "Bader_charges_e": {"the_kicked_Al": 2.53, "the_whole_group": 1.69, "mean_of_the_atoms_that_hold_it": {"F": -0.92}}}, "frozen_removal_energy": {"about": "The energy to take the kicked atoms far away with every atom frozen, theirs and the slab's, as single points on the r²SCAN structure. The slab and the free atoms are each neutral, and each the lowest that a few starting spins led to. The other methods start from r²SCAN's electronic states, and only rVV10 has long-range dispersion. Nothing relaxes, so it's more than a desorption energy.", "eV": {"r²SCAN": 6.71, "r²SCAN+rVV10": 6.88, "PBEsol": 6.22, "RPBE": 5.17}, "the_methods": "agree that it costs energy", "spread_eV": 1.71, "spread_%_of_r²SCAN's": 25.5, "moments_in_r²SCAN_μB": {"free AlF": 0, "the slab that is left": 0.0}}, "trials_in_r²SCAN": [{"kick_eV": 7.82, "outcome": "AlF comes clear, but would fall back", "after_fs": 229, "steps_calculated": 81, "highest_rise_of_the_group's_centre_Å": 2.72, "kinetic_energy_along_the_normal_eV": 0.02, "binding_that_remains_eV": 0.09, "spare_eV": -0.1, "gained_by_changes_of_spin_state_eV": 0.01, "drift_of_the_total_energy_%_of_the_kick": 1.0}, {"kick_eV": 8.25, "outcome": "AlF leaves", "after_fs": 96, "steps_calculated": 41, "highest_rise_of_the_group's_centre_Å": 2.58, "kinetic_energy_along_the_normal_eV": 0.66, "binding_that_remains_eV": 0.09, "spare_eV": 0.55, "gained_by_changes_of_spin_state_eV": 0.02, "drift_of_the_total_energy_%_of_the_kick": 0.3}, {"kick_eV": 9.7, "outcome": "AlF leaves", "after_fs": 77, "steps_calculated": 41, "highest_rise_of_the_group's_centre_Å": 3.01, "kinetic_energy_along_the_normal_eV": 2.31, "binding_that_remains_eV": 0.26, "spare_eV": 2.03, "gained_by_changes_of_spin_state_eV": 0.01, "drift_of_the_total_energy_%_of_the_kick": 0.3}], "the_slowest_flight_that_left": {"about": "In r²SCAN, after the kick of 8.25 eV. The rise, the kinetic energy and the pull are along the normal, for the centre of mass of the kicked atoms with any ligands that hung on them, less any that have broken away. Their moment is that within the PAW spheres, which hold only part of it.", "columns": ["fs", "rise_Å", "kinetic_energy_eV", "the_cell's_potential_energy_eV", "pull_back_eV_per_Å", "moment_μB"], "rows": [[9.04, 0.52, 6.78, 1.4, 5.37, 0.0], [21.25, 1.07, 3.25, 4.53, 6.37, 0.0], [37.35, 1.53, 1.18, 5.71, 2.73, 0.37], [63.5, 2.02, 0.8, 5.29, -0.01, 0.11], [92.76, 2.53, 0.66, 5.36, -0.01, 0.0]], "hardest_pull_eV_per_Å": 6.72, "at_a_rise_of_Å": 0.84, "as_AlF_comes_clear": {"angle_from_the_normal_deg": 2, "kinetic_energy_of_its_sideways_motion_eV": 0.0, "kinetic_energy_of_its_rotation_and_vibration_eV": 0.16, "kinetic_energy_of_the_slab_eV": 1.88, "largest_move_of_an_atom_of_the_slab_Å": 0.88}}, "tests_of_the_method": {"The frozen removal energy in r²SCAN on a shifted 3×4 mesh": {"eV": 6.8, "difference_eV": 0.09, "difference_%": 1.3}}, "structure": {"about": "In Å, with atoms counted from 0.", "cell": [[11.281, 0.0, 0.0], [0.0, 7.977, 0.0], [0.0, 0.0, 27.7]], "symbols": ["Al", "Al", "Al", "Al", "Al", "Al", "Al", "Al", "Al", "Al", "Al", "Al", "Al", "Al", "Al", "Al", "Al", "Al", "Al", "Al", "Al", "Al", "Al", "Al", "Al", "Al", "Al", "Al", "Al", "Al", "Al", "Al", "Al", "Al", "Al", "Al", "Al", "Al", "Al", "Al", "Al", "Al", "Al", "Al", "Al", "Al", "Al", "Al", "Al", "Al", "Al", "Al", "Al", "Al", "Al", "Al", "Al", "Al", "Al", "Al", "Al", "Al", "Al", "Al", "F", "F", "F", "F", "F", "F"], "positions": [[1.41, 1.994, 2.0], [1.41, 5.983, 2.0], [4.23, 1.994, 2.0], [4.23, 5.983, 2.0], [7.051, 1.994, 2.0], [7.051, 5.983, 2.0], [9.871, 1.994, 2.0], [9.871, 5.983, 2.0], [2.82, 3.988, 3.41], [2.82, 0.0, 3.41], [5.64, 3.988, 3.41], [5.64, 0.0, 3.41], [8.461, 3.988, 3.41], [8.461, 0.0, 3.41], [0.0, 3.988, 3.41], [0.0, 0.0, 3.41], [4.23, 5.983, 4.82], [4.23, 1.994, 4.82], [7.051, 5.983, 4.82], [7.051, 1.994, 4.82], [9.871, 5.983, 4.82], [9.871, 1.994, 4.82], [1.41, 5.983, 4.82], [1.41, 1.994, 4.82], [5.649, 0.012, 6.258], [5.642, 3.989, 6.262], [8.465, 0.006, 6.285], [8.456, 3.992, 6.226], [-0.004, 0.005, 6.231], [-0.008, 3.996, 6.249], [2.824, 0.005, 6.233], [2.819, 3.99, 6.247], [7.052, 2.009, 7.743], [7.043, 6.011, 7.722], [9.866, 1.996, 7.727], [9.864, 5.998, 7.716], [1.412, 1.99, 7.722], [1.418, 5.996, 7.706], [4.238, 1.991, 7.743], [4.237, 5.988, 7.721], [8.458, 3.987, 9.096], [8.449, 0.041, 9.191], [-0.034, 3.986, 9.125], [0.017, 0.024, 9.102], [2.808, 3.953, 9.133], [2.828, 0.028, 9.129], [5.665, 3.953, 9.159], [5.661, 0.063, 9.194], [9.839, 6.056, 10.578], [9.88, 1.965, 10.604], [1.367, 5.985, 10.515], [1.434, 1.974, 10.661], [4.185, 5.944, 10.542], [4.205, 1.992, 10.834], [7.062, 5.996, 10.511], [7.095, 1.951, 10.81], [-0.005, -0.016, 11.856], [-0.039, 4.016, 11.85], [2.733, -0.124, 11.944], [2.711, 4.064, 11.947], [4.211, -2.056, 14.159], [5.698, 4.092, 11.929], [5.584, -0.166, 11.951], [8.506, 4.045, 11.838], [2.998, 4.666, 13.656], [2.995, -0.808, 13.642], [5.442, -0.821, 13.632], [4.227, -2.027, 15.799], [6.965, 0.898, 12.391], [5.439, -3.303, 13.647]], "held_atoms": [0, 1, 2, 3, 4, 5, 6, 7, 8, 9, 10, 11, 12, 13, 14, 15, 16, 17, 18, 19, 20, 21, 22, 23], "kicked_atoms": [60, 67], "direction_of_the_kick": [0, 0, 1], "moves_of_over_0.2_Å_by_the_end_of_the_trial_at_8.25_eV": {"Al 58": [-0.01, -0.22, 0.56], "Al 59": [0.03, 0.22, 0.57], "Al 60": [-0.06, 0.0, 2.59], "Al 61": [-0.01, 0.25, 0.57], "Al 62": [0.06, -0.26, 0.68], "F 64": [-0.47, -0.48, 0.46], "F 65": [-0.48, 0.52, 0.53], "F 66": [0.43, 0.36, 0.52], "F 67": [-0.01, 0.03, 2.58], "F 69": [0.49, -0.51, 0.42]}}, "run_times": ["r²SCAN relaxation in VASP (70 atoms): 1,031 s on 32 vCPUs (AMD EPYC).", "single point in VASP (r²SCAN), 7 runs (68 to 70 atoms): 165 to 592 s each on 32 vCPUs (AMD EPYC, Intel Xeon).", "single points of a free atom or molecule in VASP, in several spin states (r²SCAN), 4 runs (2 atoms): 35 to 47 s each on 16 vCPUs (AMD EPYC, Intel Xeon).", "a leg of a r²SCAN trajectory in VASP, 5 runs (70 atoms): 1,621 to 8,052 s each on 32 vCPUs (AMD EPYC, Intel Xeon).", "single points in VASP (r²SCAN, r²SCAN+rVV10, PBEsol, RPBE), 2 runs (68 to 70 atoms): 169 to 355 s each on 32 vCPUs (AMD EPYC).", "single points of a free atom or molecule in VASP, in several spin states (r²SCAN, r²SCAN+rVV10, PBEsol, RPBE) (2 atoms): 40 s on 16 vCPUs (AMD EPYC).", "r²SCAN single point in VASP, with Bader's charges by critic2 (70 atoms): 167 s on 32 vCPUs (AMD EPYC)."]}